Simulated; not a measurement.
{"formula": "HfZrIr6", "space_group": "P4/mmm", "property": "relaxed structure and formation energy", "method": {"name": "r²SCAN", "program": "dft", "known_error": "On alloys and other crystals with few anions or none in our tests, it missed measured formation enthalpies by 0.05 eV per atom and volumes by 1.5% on average. Its competing phases and elements may have used any of our builds. Put on one zero, their energies agreed within 0.13 meV per atom in nine of ten, but about one magnetic run in fifty ended in another state."}, "notes": ["A learned potential took the relaxation's first steps, and DFT finished it. No distortion of lower symmetry was looked for, except any that an order of spins or orbitals brings, so the crystal may be unstable against one.", "The values with spin–orbit coupling rest on a further run, with no atom moved. All the others leave it out.", "The hull is built from a list of measured and predicted phases of these elements, in the same method. Most of those were relaxed by a learned potential and then loosely by DFT, which in a few left the potential's cell as it was.", "In our tests the cohesive energies of 22 transition metals missed by 0.4 eV per atom on average, and a compound carries its elements' errors in proportion.", "The states at the Fermi level are averaged over about 0.1 eV.", "A label such as Ir1 counts that element's sites, in the structure's order.", "The formation energy is relative to hcp Hf, ω-Zr (lower in r²SCAN than its usual form) and fcc Ir.", "Our list of phases has no other structure of this formula, so none was compared."], "structure": {"cell": {"a": 5.585, "c": 3.949}, "sites": [["Hf", "1a", 0, 0, 0], ["Zr", "1c", 0.5, 0.5, 0], ["Ir", "2f", 0, 0.5, 0], ["Ir", "4k", 0.2489, 0.2489, 0.5]], "relaxed_in": "r²SCAN", "before_relaxation": {"source": "a guess, made by putting other elements into another crystal's structure, and relaxing or resizing it with learned potentials", "space_group": "P4/mmm", "cell": {"a": 5.589, "c": 3.951}, "sites": [["Hf", "1a", 0, 0, 0], ["Zr", "1c", 0.5, 0.5, 0], ["Ir", "2f", 0, 0.5, 0], ["Ir", "4k", 0.2497, 0.2497, 0.5]]}}, "values": {"formation_energy_eV_per_atom": -0.825, "energy_above_hull_meV_per_atom": 1, "cohesive_energy_eV_per_atom": 7.67, "band_gap_eV": 0.0, "states_at_fermi_level_per_eV_per_atom": 0.65, "unenhanced_sommerfeld_coefficient_mJ_per_K2_per_mol_of_atoms": 1.54, "density_g_per_cm3": 19.19, "volume_Å3_per_atom": 15.39, "magnetic_order": "none", "formation_energy_with_spin_orbit_eV_per_atom": -0.816, "band_gap_with_spin_orbit_eV": 0.0, "states_at_fermi_level_with_spin_orbit_per_eV_per_atom": 0.67, "dimensions_of_bonding": 3, "is_polar": false, "nearest_neighbours_Å": {"Ir–Ir": 2.78, "Hf–Ir": 2.79, "Zr–Ir": 2.79}, "neighbours": {"Hf": "12 Ir at 2.79 Å [cuboctahedron]", "Zr": "12 Ir (4 at 2.79 and 8 at 2.80 Å) [cuboctahedron]", "Ir1": "8 Ir at 2.79 Å, 2 Hf at 2.79 Å and 2 Zr at 2.79 Å [cuboctahedron]", "Ir2": "8 Ir (2 at 2.78, 4 at 2.79 and 2 at 2.80 Å), 2 Hf at 2.79 Å and 2 Zr at 2.80 Å [cuboctahedron]"}, "shortest_distances_of_other_pairs_Å": {"Hf–Hf": 3.95, "Zr–Zr": 3.95, "Hf–Zr": 3.95}, "lowest_mixture_of_other_formulas": [{"formula": "Hf3ZrIr12", "space_group": "P4/mmm", "share_of_atoms": 0.667, "formation_energy_eV_per_atom": -0.837, "structure_is_by_analogy": true}, {"formula": "ZrIr3", "space_group": "Pm-3m", "share_of_atoms": 0.333, "formation_energy_eV_per_atom": -0.802, "structure_is_from": "the Materials Project"}], "energy_above_that_mixture_meV_per_atom": 1}, "notes_on_the_results": {"notes": ["The relaxed crystal is itself among the listed phases, one built by analogy with a form of HfTiIr₆.", "No lower state came from starting with parallel spins."]}, "run_times": {"relaxation_and_ground_state": ["The learned potential PET-MAD, first guess at the structure, which DFT may not use (8 atoms): 11 s on 4 vCPUs (AMD EPYC).", "r²SCAN single point, 5 runs (8 atoms): from 7 s (250 k-points, light settings) to 15 s (700 k-points) on 4 vCPUs (AMD EPYC), summing to 56 s.", "r²SCAN relaxation (8 atoms, 300 k-points, 4 steps): 16 s on 4 vCPUs (AMD EPYC).", "r²SCAN single point with band energies (8 atoms, 350 k-points, bands at 181 k-points): 16 s on 4 vCPUs (AMD EPYC).", "r²SCAN single point with density of states (8 atoms, 250 k-points, 2,000-point k-mesh for the density of states): 24 s on 4 vCPUs (AMD EPYC).", "r²SCAN+SOC single point with density of states (8 atoms, 250 k-points, 2,000-point k-mesh for the density of states): 26 s on 16 vCPUs (AMD EPYC).", "Together these used 15 vCPU-minutes."]}}